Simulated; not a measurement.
{"formula": "ScCo6Si4", "space_group": "P-6m2", "property": "relaxed structure and formation energy", "method": {"name": "r²SCAN", "program": "dft", "known_error": "On magnetic metals in our tests, it missed measured formation enthalpies by 0.08 eV per atom and volumes by 2% on average. Its competing phases and elements may have used any of our builds. Put on one zero, their energies agreed within 0.13 meV per atom in nine of ten, but about one magnetic run in fifty ended in another state."}, "notes": ["A learned potential took the relaxation's first steps, and DFT finished it. No distortion of lower symmetry was looked for, except any that an order of spins or orbitals brings, so the crystal may be unstable against one.", "The hull is built from a list of measured and predicted phases of these elements, in the same method. Most of those were relaxed by a learned potential and then loosely by DFT, which in a few left the potential's cell as it was.", "In our tests the cohesive energies of 22 transition metals missed by 0.4 eV per atom on average, and a compound carries its elements' errors in proportion.", "The states at the Fermi level are averaged over about 0.1 eV.", "A label such as Co1 counts that element's sites, in the structure's order.", "The formation energy is relative to hcp Sc (ferromagnetic in r²SCAN, unlike the real metal; the moments lower that metal by about 40 meV per Sc atom), ferromagnetic fcc Co (lower in r²SCAN than its usual form) and diamond Si.", "Our list of phases has no other structure of this formula, so none was compared.", "r²SCAN puts the magnetic metals Cr, Fe and Co too low in energy beside many of their compounds, so one that has been made can seem unstable, most of all where that element is among its competing phases. In our tests, the formation energies of CoSb, Co₂P, Zr₂Co, HfCo₂, FeGe, FeSi and Cr₃Si lay about 0.1 to 0.2 eV per atom above measured ones, but those of Pt's alloys with Cr or Fe (CrPt₃, FePt, FePt₃ and Fe₃Pt) lay about as far below.", "r²SCAN can give a metal moments that are too large, or that the real one lacks, and can choose the wrong order."], "structure": {"cell": {"a": 6.505, "c": 3.519}, "sites": [["Sc", "1a", 0, 0, 0], ["Co", "3j", 0.5345, 0.4655, 0], ["Co", "3k", 0.2036, 0.7964, 0.5], ["Si", "1c", "1/3", "2/3", 0], ["Si", "3k", 0.8034, 0.1966, 0.5]], "relaxed_in": "r²SCAN", "before_relaxation": {"source": "a guess, made by putting other elements into another crystal's structure, and relaxing or resizing it with learned potentials", "space_group": "P-6m2", "cell": {"a": 6.503, "c": 3.519}, "sites": [["Sc", "1a", 0, 0, 0], ["Co", "3j", 0.5339, 0.4661, 0], ["Co", "3k", 0.2033, 0.7967, 0.5], ["Si", "1c", "1/3", "2/3", 0], ["Si", "3k", 0.8043, 0.1957, 0.5]]}}, "values": {"formation_energy_eV_per_atom": -0.508, "energy_above_hull_meV_per_atom": 0, "cohesive_energy_eV_per_atom": 5.15, "band_gap_eV": 0.0, "states_at_fermi_level_per_eV_per_atom": 0.45, "unenhanced_sommerfeld_coefficient_mJ_per_K2_per_mol_of_atoms": 1.06, "density_g_per_cm3": 6.58, "volume_Å3_per_atom": 11.72, "magnetic_order": "ferrimagnetic", "kind_of_order_is_decided_in_this_method": true, "net_moment_μB_per_formula_unit": 0.26, "dimensions_of_bonding": 3, "is_polar": false, "nearest_neighbours_Å": {"Co–Si": 2.26, "Sc–Si": 2.83}, "neighbours": {"Sc": "6 Si at 2.83 Å, 12 Co (6 at 2.89 and 6 at 3.28 Å) and 2 Sc at 3.52 Å", "Co1": "5 Si (1 at 2.27 and 4 at 2.32 Å), 6 Co (2 at 2.58 and 4 at 2.66 Å) and 2 Sc at 3.28 Å", "Co2": "4 Si (2 at 2.26 and 2 at 2.29 Å), 6 Co (2 at 2.53 and 4 at 2.66 Å) and 2 Sc at 2.89 Å [distorted cuboctahedron]", "Si1": "9 Co (3 at 2.27 and 6 at 2.29 Å) [tricapped trigonal prism]", "Si2": "6 Co (2 at 2.26 and 4 at 2.32 Å), 2 Si at 2.67 Å and 2 Sc at 2.83 Å"}, "lowest_mixture_of_other_formulas": [{"formula": "ScCo2Si2", "space_group": "I4/mmm", "share_of_atoms": 0.455, "formation_energy_eV_per_atom": -0.72, "structure_is_from": "the Materials Project"}, {"formula": "Co3Si", "space_group": "Fm-3m", "share_of_atoms": 0.364, "formation_energy_eV_per_atom": -0.24, "structure_is_by_analogy": true}, {"formula": "CoSi", "space_group": "P2_13", "share_of_atoms": 0.182, "formation_energy_eV_per_atom": -0.479, "structure_is_from": "the Materials Project"}], "energy_above_that_mixture_meV_per_atom": -6}, "notes_on_the_results": {"notes": ["The relaxed crystal is itself among the listed phases, one built by analogy with a form of TmCo₆Si₄."]}, "run_times": {"relaxation_and_ground_state": ["The learned potential PET-OMat, first guess at the structure, which DFT may not use (11 atoms): 8 s on 4 vCPUs (AMD EPYC).", "r²SCAN single point, 5 runs (11 atoms): from 12 s (396 k-points, light settings) to 26 s (112 k-points, spin-polarised) on 4 vCPUs (AMD EPYC), summing to 1.7 min.", "r²SCAN single point, 10 runs (spin-polarised): from 15 s (11 atoms, 396 k-points, light settings) to 83 s (22 atoms, 512 k-points) on 16 vCPUs (AMD EPYC), summing to 5.3 min.", "r²SCAN relaxation, 3 runs (spin-polarised): from 17 s (11 atoms, 396 k-points, 5 steps) to 2.4 min (22 atoms, 144 k-points, 8 steps) on 16 vCPUs (AMD EPYC), summing to 3.0 min.", "r²SCAN single point with band energies (22 atoms, 512 k-points, bands at 153 k-points, spin-polarised): 1.8 min on 16 vCPUs (AMD EPYC).", "Together these used 2.8 vCPU-hours."]}}